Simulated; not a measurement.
{"formula": "BaGa2SiS6", "space_group": "P1", "property": "Bader charges", "method": {"name": "r²SCAN, with Bader's analysis of the density", "program": "our DFT code", "known_error": "In our tests on over 100 crystals, our DFT code's and VASP's mean charges of an element differed by 0.01 e in the median, and by about 0.3 e at most, in perchlorates, where our DFT code's match a calculation with all the electrons."}, "notes": ["Sites are numbered by element in the order of the structure's list, and are given only where an element's atoms differ by 0.05 e or more.", "A Bader charge is not an oxidation state: in a salt it's usually smaller, and in an alloy it also counts how the atoms share the space.", "Our own script averages the atoms' charges, and gives any maximum of the density on a bond between two like atoms of a non-metal or metalloid to those atoms.", "The remaining notes are on the crystal's structure and ground state.", "The gap in r²SCAN is typically 20 to 30% too narrow, by our tests."], "structure": {"cell": {"a": 6.167, "b": 6.251, "c": 6.412, "alpha": 99.25, "beta": 104.03, "gamma": 98.06}, "sites": [["Ba", "1a", 0, 0, 0], ["Ga", "1a", 0.5269, 0.3882, 0.8246], ["Ga", "1a", 0.7881, 0.527, 0.418], ["Si", "1a", 0.3709, 0.8157, 0.5566], ["S", "1a", 0.1132, 0.5954, 0.2998], ["S", "1a", 0.2443, 0.1177, 0.5805], ["S", "1a", 0.4237, 0.7284, 0.8695], ["S", "1a", 0.5669, 0.2587, 0.1388], ["S", "1a", 0.6794, 0.8636, 0.4655], ["S", "1a", 0.8668, 0.4395, 0.7527]], "relaxed_in": "r²SCAN", "starting_structure": "a calculated one from the Materials Project"}, "values": {"mean_charges_e": {"Ba": 1.6, "Ga": 1.31, "Si": 2.7, "S": -1.15}, "charges_of_unlike_sites_e": {"S1": -1.24, "S2": -1.23, "S3": -1.23, "S4": -1.0, "S5": -1.22, "S6": -0.99}, "mean_basin_volumes_Å3": {"Ba": 28.4, "Ga": 12.3, "Si": 5.6, "S": 29.0}}, "ground_state": {"method": "r²SCAN", "program": "our DFT code", "energy_above_hull_meV_per_atom": 0, "magnetic_order": "none"}, "run_times": {"this_property": ["Our DFT code, r²SCAN single point with Bader charges (10 atoms, 180 k-points): 12 s on 16 vCPUs (AMD EPYC)."]}}